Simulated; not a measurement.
{"material": "amorphous Si₄O₅N₂", "defect": "Si in place of O", "method": "These results are calculated by density functional theory, in the hybrid HSE06 unless a key names another functional. The film is modelled by 6 periodic cells, with no surface, which were chosen from 32 for a low energy, a wide gap and few dangling bonds. First learned NEP potentials quenched them from the melt at about 4 K/ps and a chosen density, with springs against gas molecules, and the learned PET-MAD-S 1.6 annealed those. r²SCAN then aged each by keeping whichever of over 100 local disturbances lowered it, and r²SCAN+rVV10 relaxed it to zero stress. Plain r²SCAN then relaxed its atoms once more. Each site is a random O atom of a cell. The film only relaxes about the defect, and isn't melted or annealed with it, so an impurity that was there during growth may be bonded otherwise. Our plane-wave PAW DFT code relaxed each charge at fixed volume and spin, first in r²SCAN (500 eV) from distorted starts and from the neighbouring charges' structures, and then in HSE06 (450 eV) from the best of those, at the k-point (¼, ¼, ¼), with Γ too for the band edges. Spin–orbit coupling and zero-point motion are left out. Charged cells have Kumagai and Oba's correction, and vertical levels that of Gake et al., both in our own code, with the film's dielectric constants from perturbation theory in r²SCAN, at Γ in one to three of its cells.", "known_error": "In our tests, mostly on vacancies, H and main-group guests in oxides and nitrides, a site's thermodynamic level in HSE06 moved by 0.05 eV in VASP at the same structures (root mean square), by 0.2 in a cell four times as large, and by 0.2 with 60% more starts, which moved a mean of six sites by 0.1. Most hardly moved, and a few by 1 eV or more. Those starts moved HSE06's vertical levels by 0.4 eV, and formation energies in both HSE06 and r²SCAN by 0.2, apart from two sites in Si₃N₄. Where we compared them, HSE06's gaps of such cells lay from about 1.5 eV under measured ones (SiO₂ and AlN) to about 1 over (Nb₂O₅), so whether a level near an edge is in a real film's gap isn't settled.", "check_against_measurements": "We found no measured level of an identified defect in an amorphous nitride. In HSE06, eleven vertical levels in amorphous oxides were 0.9 eV from measured absorption, photoemission and detrapping energies (root mean square), which misses our bar of 0.6, though an absorption also has the attraction that these leave out. The error in a change was 1.2 eV, against 2.1 for predicting none. HSE06's thermodynamic levels in two silicate glasses failed against redox potentials in melts: under 80% of pairs were in order, and changes were worse than predicting none. A melt compensates each charge and these cells don't, and the errors follow the defect's charge, by about 1 eV for each unit.", "warnings": ["Some of these results are doubtful; see the notes after them."], "definitions": "A level is the Fermi level at which two relaxed charges are equal in energy, whatever barrier lies between them. A vertical level keeps the atoms of its first charge, and has no attraction between electron and hole. Each method's edges are its own highest filled and lowest empty levels of the same cell with nothing added. They can be tail states, and they and the film's own traps can lie on the miscoordinated atoms that a fast quench leaves. U is the level at which a charge gains an electron less that at which it loses one. It is given only at sites where every carrier is on or beside the defect, so its mean needn't be the difference of the mean levels. A carrier counts as spread if under about half of it lies in a sphere of 15 atoms' volume. So small a cell can't hold a shallow, hydrogen-like state. A state with no unpaired electron is spin-restricted. Each method has its own state of each charge, which is the lowest that it found, except that one with a spread carrier has to be 0.7 eV lower to count, and one with a carrier trapped elsewhere 0.5 eV. Charges that weren't tried can be lower, as the film itself can trap further carriers. A bond is any contact within 0.45 Å of the covalent radii's sum that no third atom bridges at over 80°. Formation energies have the Fermi level at the method's own valence edge, and exchange atoms with Si and O₂ molecules. They leave out what the glass itself gained, where undoing the defect shows a gain. An atom's spin or share is that in its Voronoi cell.", "charges_tried": ["+2", "+1", "0", "−1", "−2"], "site": "5 of 6", "place_angstrom": [8.47, 3.08, 1.95], "bonds_of_the_O_that_was_there_in_r2scan": "Si at 1.61, Si at 1.62 Å", "the_host_cells_atoms_by_number_of_bonds_in_r2scan": {"N": {"2": 1, "3": 19}, "O": {"2": 49, "3": 1}, "Si": {"4": 40}}, "structure_before_relaxing_made_from_the_r2scan_host": {"lattice_angstrom": [[11.436, -0.091, 0.064], [-0.092, 11.406, 0.148], [0.065, 0.148, 11.152]], "positions_angstrom": {"N1": [10.45, 8.49, 7.92], "N2": [9.74, 11.21, 1.17], "N3": [2.96, 6.52, 1.05], "N4": [5.6, 7.33, 1.32], "N5": [2.16, 5.39, 9.82], "N6": [3.51, 3.82, 0.92], "N7": [4.33, 5.38, 3.16], "N8": [11.22, 1.05, 9.98], "N9": [2.45, 9.31, 1.1], "N10": [0.33, 5.61, 5.06], "N11": [7.03, 7.51, 9.93], "N12": [4.31, 1.19, 1.29], "N13": [8.2, 6.93, 7.5], "N14": [7.2, 0.73, 1.1], "N15": [5.28, 9.98, 1.99], "N16": [6.26, 11.31, 6.02], "N17": [2.19, 2.65, 9.19], "N18": [9.1, 6.66, 4.91], "N19": [1.09, 6.95, 7.54], "N20": [9.8, 6.37, 9.81], "O21": [4.19, 5.6, 5.84], "O22": [6.23, 3.07, 0.58], "O23": [2.22, 8.06, 9.94], "O24": [4.86, 5.73, 10.52], "O25": [0.94, 4.33, 7.57], "O26": [7.29, 8.11, 3.23], "O27": [6.69, 2.39, 7.07], "O28": [11.41, 8.08, 5.4], "O29": [8.11, 5.45, 2.86], "O30": [5.93, 6.0, 7.82], "O31": [3.61, 6.83, 8.09], "O32": [10.62, 11.05, 7.28], "O33": [7.74, 1.95, 4.75], "O34": [1.38, 9.65, 6.94], "O35": [5.77, 0.77, 3.4], "O36": [5.89, 3.79, 4.95], "O37": [8.21, 4.31, 6.11], "O38": [3.22, 10.98, 3.24], "O39": [0.96, 0.05, 1.4], "O40": [11.27, 3.72, 9.96], "O41": [10.38, 4.05, 3.48], "O42": [2.35, 0.18, 10.29], "O43": [10.83, 7.11, 2.96], "O44": [11.01, 2.24, 1.1], "O45": [3.73, 8.16, 3.11], "O46": [1.71, 4.38, 3.02], "O47": [0.44, 7.33, 0.61], "O48": [10.23, 5.76, 7.17], "O49": [0.22, 10.03, 10.8], "O50": [4.71, 2.51, 9.94], "O51": [1.6, 0.58, 7.84], "O52": [6.08, 8.7, 7.55], "O53": [3.87, 2.71, 3.37], "O54": [4.31, 1.54, 7.54], "O55": [10.2, 5.16, 1.26], "O56": [7.99, 11.05, 3.52], "O57": [0.58, 2.87, 4.9], "O58": [8.27, 10.01, 7.29], "O59": [7.67, 9.54, 1.24], "O60": [1.11, 0.33, 5.26], "O61": [4.05, 4.14, 7.96], "O62": [9.16, 7.47, 0.86], "O63": [9.38, 10.39, 9.61], "O64": [6.46, 6.28, 4.73], "O65": [7.49, 5.68, 11.44], "O66": [6.15, 11.28, 8.44], "O67": [10.83, 0.9, 3.4], "O68": [8.9, 2.52, 10.7], "O69": [1.83, 1.58, 3.05], "Si70": [0.71, 1.43, 4.19], "Si71": [5.82, 1.01, 7.18], "Si72": [3.29, 4.06, 2.65], "Si73": [7.16, 3.13, 5.7], "Si74": [1.98, 7.77, 0.42], "Si75": [6.14, 6.56, 11.08], "Si76": [6.46, 8.71, 1.93], "Si77": [10.53, 6.76, 1.38], "Si78": [0.43, 4.24, 4.03], "Si79": [8.2, 10.95, 1.85], "Si80": [5.21, 5.24, 4.64], "Si81": [10.77, 6.86, 4.54], "Si82": [9.67, 10.0, 8.05], "Si83": [0.43, 5.59, 6.76], "Si84": [7.76, 6.69, 3.84], "Si85": [3.83, 2.69, 8.61], "Si86": [10.4, 10.98, 10.72], "Si87": [9.7, 7.01, 8.34], "Si88": [2.21, 6.85, 8.86], "Si89": [10.54, 2.49, 10.7], "Si90": [0.77, 11.15, 6.87], "Si91": [4.67, 2.62, 0.38], "Si92": [5.69, 0.29, 1.81], "Si93": [3.62, 9.64, 2.38], "Si94": [8.71, 5.83, 6.33], "Si95": [0.4, 8.38, 6.9], "Si96": [3.38, 1.22, 2.77], "Si97": [1.27, 4.06, 9.17], "Si98": [7.68, 2.35, 0.74], "Si99": [6.68, 10.19, 7.3], "Si100": [4.44, 5.62, 7.44], "Si101": [7.05, 0.5, 4.37], "Si102": [8.53, 6.79, 10.74], "Si103": [6.75, 7.35, 8.24], "Si104": [4.18, 6.84, 2.22], "Si105": [1.48, 10.52, 0.4], "Si106": [1.43, 1.13, 9.33], "Si107": [9.27, 4.42, 2.36], "Si108": [3.35, 5.38, 11.11], "Si109": [11.04, 0.76, 1.8], "Si110": [8.47, 3.08, 1.95]}}, "gap_in_hse06_ev": 5.08, "gap_in_r2scan_ev": 4.14, "levels": [{"charges": "+2/+1", "above_valence_edge_in_hse06_ev": 2.64, "below_conduction_edge_in_hse06_ev": 2.44, "above_valence_edge_in_r2scan_ev": 1.89}, {"charges": "+1/0", "above_valence_edge_in_hse06_ev": 2.37, "below_conduction_edge_in_hse06_ev": 2.72, "above_valence_edge_in_r2scan_ev": 1.77}, {"charges": "0/−1", "above_valence_edge_in_hse06_ev": 3.8, "below_conduction_edge_in_hse06_ev": 1.28, "above_valence_edge_in_r2scan_ev": 3.13}, {"charges": "−1/−2", "above_valence_edge_in_hse06_ev": 4.45, "below_conduction_edge_in_hse06_ev": 0.63, "above_valence_edge_in_r2scan_ev": 3.81}, {"charges": "+2/0", "above_valence_edge_in_hse06_ev": 2.5, "below_conduction_edge_in_hse06_ev": 2.58, "above_valence_edge_in_r2scan_ev": 1.83}], "vertical_levels": [{"from_charge": "+2", "to_charge": "+1", "above_valence_edge_in_hse06_ev": 3.82, "below_conduction_edge_in_hse06_ev": 1.27}, {"from_charge": "+1", "to_charge": "+2", "above_valence_edge_in_hse06_ev": -0.19, "below_conduction_edge_in_hse06_ev": 5.27, "notes_on_hse06": ["Here it lies within the valence band."]}, {"from_charge": "+1", "to_charge": "0", "above_valence_edge_in_hse06_ev": 3.75, "below_conduction_edge_in_hse06_ev": 1.34}, {"from_charge": "0", "to_charge": "+1", "above_valence_edge_in_hse06_ev": 1.0, "below_conduction_edge_in_hse06_ev": 4.08}, {"from_charge": "0", "to_charge": "−1", "above_valence_edge_in_hse06_ev": 5.61, "below_conduction_edge_in_hse06_ev": -0.52, "notes_on_hse06": ["Here it lies within the conduction band."]}, {"from_charge": "−1", "to_charge": "0", "above_valence_edge_in_hse06_ev": 2.07, "below_conduction_edge_in_hse06_ev": 3.02}, {"from_charge": "−1", "to_charge": "−2", "above_valence_edge_in_hse06_ev": 5.5, "below_conduction_edge_in_hse06_ev": -0.42, "notes_on_hse06": ["Here it lies within the conduction band."]}, {"from_charge": "−2", "to_charge": "−1", "above_valence_edge_in_hse06_ev": 3.4, "below_conduction_edge_in_hse06_ev": 1.68}], "u_by_charge_in_hse06_ev": {"+1": -0.28, "0": 1.43, "−1": 0.65}, "states_in_hse06": [{"charge": "+2", "unpaired_electrons": 0, "carriers": "on or beside the defect", "lowest_of_the_charges_tried_at_fermi_levels": "below 2.50 eV", "formation_energy_in_r2scan_ev": 5.04, "correction_included_in_hse06_ev": 1.5, "bonds_of_the_added_Si": "O at 1.61, O at 1.74, Si at 2.32, Si at 2.33 Å", "new_bonds_between_anions": ["O29–Si110 at 1.61 Å", "O65–Si110 at 1.74 Å"], "unpaired_electrons_tried_in_either_method": [0, 2], "starts": {"HSE06": 1, "r²SCAN": 16}, "largest_force_ev_per_angstrom": 0.029, "relaxed_positions_of_atoms_that_moved_over_0.15_angstrom": {"N9": [2.54, 9.46, 1.09], "N11": [7.14, 7.32, 9.96], "N18": [9.1, 6.48, 4.79], "O22": [6.05, 3.0, 0.35], "O29": [7.62, 5.29, 2.88], "O39": [1.03, 0.36, 1.3], "O41": [10.77, 3.92, 3.32], "O44": [10.82, 2.5, 1.08], "O46": [1.94, 4.39, 3.15], "O47": [0.53, 7.72, 0.62], "O49": [0.26, 10.17, 10.88], "O50": [4.53, 2.33, 9.88], "O53": [4.04, 2.71, 3.33], "O55": [11.26, 5.23, 1.11], "O57": [0.74, 2.88, 5.03], "O60": [0.93, 0.25, 5.25], "O62": [9.28, 7.11, 0.97], "O64": [6.45, 6.34, 4.88], "O65": [7.59, 5.52, 11.49], "O67": [10.91, 1.13, 3.36], "O69": [1.98, 1.55, 3.22], "Si72": [3.44, 4.05, 2.64], "Si74": [2.1, 7.92, 0.39], "Si77": [10.84, 6.8, 1.39], "Si78": [0.68, 4.23, 4.14], "Si89": [10.42, 2.53, 10.52], "Si91": [4.49, 2.52, 0.3], "Si96": [3.52, 1.19, 2.87], "Si98": [7.5, 2.37, 0.66], "Si105": [1.54, 10.67, 0.41], "Si107": [10.4, 4.07, 1.78], "Si110": [8.11, 4.39, 1.64]}}, {"charge": "+1", "unpaired_electrons": 1, "carriers": "on or beside the defect", "formation_energy_in_r2scan_ev": 6.93, "correction_included_in_hse06_ev": 0.43, "bonds_of_the_added_Si": "O at 1.64, Si at 2.25, Si at 2.31 Å", "new_bonds_between_anions": ["O29–Si110 at 1.64 Å"], "atoms_with_most_spin": [{"atom": "Si110", "spin": 0.61}], "unpaired_electrons_tried_in_either_method": [1, 3], "starts": {"HSE06": 2, "r²SCAN": 17}, "largest_force_ev_per_angstrom": 0.043, "relaxed_positions_of_atoms_that_moved_over_0.15_angstrom": {"N7": [4.56, 5.42, 3.11], "N18": [9.12, 6.44, 4.74], "O22": [6.1, 3.0, 0.3], "O28": [11.28, 8.02, 5.45], "O29": [7.59, 5.38, 2.76], "O39": [1.05, 0.29, 1.39], "O41": [11.02, 3.82, 3.39], "O44": [10.85, 2.43, 1.16], "O46": [2.11, 4.44, 3.23], "O47": [0.51, 7.58, 0.6], "O49": [0.28, 10.14, 10.92], "O50": [4.55, 2.37, 9.85], "O53": [4.15, 2.72, 3.3], "O54": [4.2, 1.56, 7.4], "O55": [11.02, 5.14, 1.15], "O57": [0.95, 2.88, 5.12], "O58": [8.19, 10.08, 7.45], "O62": [9.24, 7.13, 0.92], "O64": [6.53, 6.32, 4.91], "O65": [7.47, 5.56, 11.35], "O66": [5.96, 11.25, 8.42], "O67": [11.0, 1.1, 3.45], "O69": [2.09, 1.55, 3.24], "Si70": [0.91, 1.47, 4.3], "Si72": [3.56, 4.07, 2.63], "Si77": [10.75, 6.74, 1.37], "Si78": [0.87, 4.23, 4.22], "Si91": [4.55, 2.53, 0.27], "Si96": [3.63, 1.19, 2.87], "Si98": [7.54, 2.4, 0.67], "Si102": [8.57, 6.64, 10.7], "Si107": [10.36, 3.93, 1.97], "Si110": [8.14, 3.89, 2.33]}}, {"charge": "0", "unpaired_electrons": 0, "carriers": "on or beside the defect", "lowest_of_the_charges_tried_at_fermi_levels": "above 2.50 eV and below 3.80 eV", "formation_energy_in_r2scan_ev": 8.71, "bonds_of_the_added_Si": "O at 1.73, Si at 2.27, Si at 2.38 Å", "new_bonds_between_anions": ["O29–Si110 at 1.73 Å"], "other_minima": [{"uncorrected_energy_over_this_in_hse06_ev": 0.96, "unpaired_electrons": 2}], "unpaired_electrons_tried_in_either_method": [0, 2], "starts": {"HSE06": 2, "r²SCAN": 21}, "largest_force_ev_per_angstrom": 0.03, "relaxed_positions_of_atoms_that_moved_over_0.15_angstrom": {"N4": [5.69, 7.36, 1.19], "N7": [4.66, 5.42, 3.09], "N13": [8.16, 6.92, 7.35], "N15": [5.37, 9.97, 1.86], "N18": [9.14, 6.47, 4.72], "N20": [9.8, 6.28, 9.67], "O22": [6.18, 3.02, 0.33], "O29": [7.74, 5.51, 2.58], "O33": [7.67, 1.8, 4.84], "O36": [5.84, 3.8, 5.1], "O39": [1.08, 0.27, 1.39], "O41": [11.24, 3.77, 3.24], "O43": [10.96, 7.03, 2.92], "O44": [10.86, 2.39, 1.15], "O45": [3.89, 8.15, 3.06], "O46": [2.25, 4.49, 3.33], "O47": [0.52, 7.47, 0.58], "O49": [0.28, 10.11, 10.92], "O50": [4.59, 2.46, 9.84], "O53": [4.23, 2.72, 3.28], "O54": [4.21, 1.56, 7.42], "O55": [10.74, 5.1, 1.14], "O57": [0.99, 2.87, 5.11], "O58": [8.18, 10.08, 7.44], "O59": [7.83, 9.54, 1.27], "O62": [9.24, 7.24, 0.83], "O64": [6.64, 6.23, 4.89], "O65": [7.48, 5.58, 11.24], "O66": [5.98, 11.25, 8.43], "O67": [11.05, 1.07, 3.44], "O69": [2.15, 1.56, 3.24], "Si70": [0.96, 1.47, 4.29], "Si72": [3.65, 4.08, 2.63], "Si77": [10.69, 6.71, 1.34], "Si78": [0.94, 4.23, 4.2], "Si94": [8.62, 5.78, 6.19], "Si96": [3.69, 1.18, 2.86], "Si98": [7.63, 2.5, 0.8], "Si104": [4.34, 6.85, 2.16], "Si107": [10.21, 3.87, 2.05], "Si110": [8.05, 3.82, 2.74]}}, {"charge": "−1", "unpaired_electrons": 1, "carriers": "on or beside the defect", "lowest_of_the_charges_tried_at_fermi_levels": "above 3.80 eV and below 4.45 eV", "formation_energy_in_r2scan_ev": 11.84, "correction_included_in_hse06_ev": 0.21, "bonds_of_the_added_Si": "Si at 2.20, Si at 2.21, Si at 2.56 Å", "atoms_with_most_spin": [{"atom": "Si110", "spin": 0.56}], "other_minima": [{"uncorrected_energy_over_this_in_hse06_ev": 0.12, "unpaired_electrons": 1}], "unpaired_electrons_tried_in_either_method": [1], "starts": {"HSE06": 2, "r²SCAN": 14}, "largest_force_ev_per_angstrom": 0.031, "relaxed_positions_of_atoms_that_moved_over_0.15_angstrom": {"N10": [0.53, 5.74, 5.12], "N14": [7.03, 0.55, 0.87], "O29": [8.21, 5.57, 2.77], "O33": [7.66, 1.84, 4.85], "O39": [0.71, 0.04, 1.63], "O41": [10.61, 4.52, 3.52], "O42": [2.29, 0.37, 10.64], "O46": [1.87, 4.43, 3.07], "O51": [1.69, 0.29, 8.16], "O56": [7.83, 11.0, 3.46], "O60": [1.33, 0.6, 5.55], "O67": [10.96, 0.81, 3.66], "O69": [1.94, 1.59, 3.17], "Si70": [0.83, 1.48, 4.31], "Si78": [0.61, 4.38, 4.09], "Si90": [0.86, 11.18, 7.01], "Si98": [7.62, 2.2, 0.68], "Si105": [1.35, 10.61, 0.65], "Si106": [1.41, 1.12, 9.5], "Si107": [9.42, 4.52, 2.38], "Si109": [10.74, 0.86, 2.0], "Si110": [8.79, 2.42, 2.54]}}, {"charge": "−2", "unpaired_electrons": 0, "lowest_of_the_charges_tried_at_fermi_levels": "above 4.45 eV", "formation_energy_in_r2scan_ev": 15.65, "correction_included_in_hse06_ev": 1.09, "bonds_of_the_added_Si": "Si at 2.18, Si at 2.19, Si at 2.53 Å", "unpaired_electrons_tried_in_either_method": [0], "starts": {"HSE06": 1, "r²SCAN": 10}, "largest_force_ev_per_angstrom": 0.018, "relaxed_positions_of_atoms_that_moved_over_0.15_angstrom": {"N9": [2.37, 9.37, 1.22], "N10": [0.55, 5.75, 5.11], "N14": [7.04, 0.56, 0.89], "N16": [6.1, 11.23, 6.02], "O22": [6.22, 3.0, 0.44], "O27": [6.57, 2.37, 7.17], "O29": [8.27, 5.61, 2.7], "O33": [7.71, 1.71, 5.07], "O39": [0.66, 0.07, 1.67], "O41": [10.65, 4.56, 3.47], "O42": [2.26, 0.4, 10.69], "O43": [10.86, 7.25, 2.94], "O44": [11.17, 2.26, 1.02], "O46": [1.9, 4.44, 3.06], "O51": [1.67, 0.25, 8.19], "O55": [10.33, 5.27, 1.18], "O56": [7.82, 10.97, 3.49], "O57": [0.66, 3.02, 4.9], "O60": [1.31, 0.64, 5.59], "O64": [6.61, 6.14, 4.76], "O67": [10.95, 0.88, 3.68], "O69": [1.98, 1.58, 3.22], "Si70": [0.83, 1.5, 4.32], "Si78": [0.63, 4.4, 4.07], "Si90": [0.83, 11.19, 7.03], "Si96": [3.5, 1.22, 2.86], "Si105": [1.32, 10.65, 0.7], "Si106": [1.39, 1.11, 9.52], "Si107": [9.45, 4.46, 2.33], "Si109": [10.65, 0.99, 2.01], "Si110": [8.68, 2.45, 2.65]}}], "notes_on_the_results": {"warnings": ["HSE06 often shares a hole between two O in silica, as at five of our six sites of Al there, where spin resonance finds it on one."]}}